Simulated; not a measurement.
{"formula": "C16H14FeN2O4S", "space_group": "P-1", "property": "Mössbauer parameters", "of": {"nucleus": "57Fe"}, "method": {"name": "r²SCAN+rVV10", "program": "dft", "known_error": "In our tests its isomer shifts missed 37 measured ones by 0.07 mm/s on average, and its splittings were typically a quarter off, but far more in FeSi, FeP and FeSe and where d orbitals are nearly degenerate."}, "notes": ["The parameters are for atoms at rest. Velocities are for the γ ray of 14.41 keV. The splitting has the sign of eQVzz, for the excited level's tabulated quadrupole moment Q of +160 mb (Stone, IAEA, INDC(NDS)-0833, 2021).", "The isomer shift is against α-iron, at room temperature, from the density at the nucleus by a straight line that is fitted to the measured shifts of 37 sites.", "Where the asymmetry is near 1, the signs and Vzz's axis say little.", "The remaining notes are on the crystal's structure and ground state.", "In a crystal of molecules, the gap in r²SCAN+rVV10 was typically 35 to 45% narrower than by G₀W₀ in our tests."], "values": {"sites": {"Fe": {"isomer_shift_mm_per_s": -0.16, "quadrupole_splitting_mm_per_s": 0.6, "Vzz_1e21_V_per_m2": 3.19, "asymmetry": 0.91, "Vzz_axis": "at 18° to its shortest bond (to C)"}}}, "structure": {"cell": {"a": 7.627, "b": 8.416, "c": 12.461, "alpha": 89.09, "beta": 78.57, "gamma": 80.16}, "sites": [["N", "2i", 0.1969, 0.1992, 0.0997], ["N", "2i", 0.2112, 0.5042, 0.6594], ["H", "2i", -0.0183, 0.4532, 0.3011], ["H", "2i", 0.0321, 0.5528, 0.1409], ["H", "2i", 0.0357, 0.3122, 0.585], ["H", "2i", 0.1213, 0.8572, 0.0295], ["H", "2i", 0.1667, 0.3563, 0.4571], ["H", "2i", 0.2563, 0.5547, 0.1557], ["H", "2i", 0.2258, 0.1716, 0.5216], ["H", "2i", 0.273, 0.6306, 0.3835], ["H", "2i", 0.3119, 0.499, 0.9356], ["H", "2i", 0.3173, 0.8379, 0.085], ["H", "2i", 0.3354, -0.003, 0.8604], ["H", "2i", 0.3903, 0.2698, 0.7993], ["H", "2i", 0.4227, 0.3865, 0.2703], ["H", "2i", 0.461, 0.7812, 0.4743], ["Fe", "2i", 0.0852, 0.1618, 0.2501], ["C", "2i", 0.0475, 0.8664, 0.6217], ["C", "2i", 0.0806, 0.9509, 0.1969], ["C", "2i", 0.1555, 0.4757, 0.1568], ["C", "2i", 0.1726, 0.2995, 0.5363], ["C", "2i", 0.1924, 0.9213, 0.0786], ["C", "2i", 0.2214, 0.3482, 0.0686], ["C", "2i", 0.237, 0.0746, 0.0279], ["C", "2i", 0.2945, 0.3776, 0.9604], ["C", "2i", 0.2877, 0.0819, 0.2924], ["C", "2i", 0.3076, 0.0969, 0.9184], ["C", "2i", 0.2915, 0.3768, 0.5933], ["C", "2i", 0.3097, 0.5875, 0.7089], ["C", "2i", 0.3365, 0.2503, 0.8848], ["C", "2i", 0.4189, 0.5923, 0.3717], ["C", "2i", 0.4775, 0.3234, 0.5775], ["C", "2i", 0.4984, 0.5425, 0.6931], ["O", "2i", 0.009, 0.8429, 0.2412], ["O", "2i", 0.1187, 0.4044, 0.261], ["O", "2i", 0.1395, 0.885, 0.5393], ["O", "2i", 0.4164, 0.0255, 0.3234], ["S", "2i", 0.1991, 0.749, 0.7968]], "relaxed_in": "r²SCAN+rVV10", "starting_structure": "a measured one from the Crystallography Open Database"}, "ground_state": {"method": "r²SCAN+rVV10", "program": "dft", "energy_above_hull_meV_per_atom": 234, "magnetic_order": "none"}, "notes_on_the_results": {"notes": ["By Löwdin's projections, Fe's d orbitals hold 6.80 electrons, and dxy + dx²−y² − (dxz + dyz)/2 − dz² is +0.12, with z along the axis of Vzz. These counts move charge from anions to cations, so they compare only between sites with like neighbours, and to about 0.03 electron. A positive imbalance makes Vzz more positive, but uneven p orbitals, which aren't counted, often outweigh it.", "The remaining notes are on the crystal's structure and ground state.", "Its volume ends 7% smaller than in the measured structure from which it began. The calculation leaves out thermal and zero-point expansion."]}, "run_times": {"this_property": ["r²SCAN+rVV10 single point with electric field gradients (76 atoms, 60 k-points): 23 s on 16 vCPUs (AMD EPYC).", "r²SCAN+rVV10 single point (76 atoms, 60 k-points): 35 s on 16 vCPUs (AMD EPYC).", "Together these used 15 vCPU-minutes."]}}